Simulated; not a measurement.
{"formula": "EuTc(PO4)2", "space_group": "C2/m", "property": "magnetic ground state among collinear orders", "method": {"name": "r²SCAN", "program": "dft", "known_error": "On compounds whose moments are Eu's in our tests, it told rightly whether a magnet has a net moment or is an antiferromagnet in 40 of 65, gave a net moment to 25 of the 51 antiferromagnets, and gave moments to all 6 that have no magnetic order. Its competing phases and elements may have used any of our builds. Put on one zero, their energies agreed within 0.13 meV per atom in nine of ten, but about one magnetic run in fifty ended in another state."}, "notes": ["The moments are spins alone, and a site's is that within a sphere whose radius is about 0.4 of its atom's shortest bond. That holds only a third to three quarters of a 4d or 5d ion's spin.", "A label such as O1 counts that element's sites, in the structure's order.", "The polarisation is averaged over about 0.1 eV.", "r²SCAN can make the volume of a compound of divalent Eu 5% too small.", "r²SCAN can give a metal moments that are too large, or that the real one lacks, and can choose the wrong order."], "caution": "Some of these results are doubtful; see the notes after them.", "structure": {"cell": {"a": 8.013, "b": 5.269, "c": 7.254, "beta": 93.06}, "sites": [["Eu", "2a", 0, 0, 0], ["Tc", "2c", 0, 0, 0.5], ["P", "4i", 0.3677, 0, 0.7209], ["O", "4i", 0.2438, 0, 0.5542], ["O", "4i", 0.2967, 0, 0.91], ["O", "8j", 0.0205, 0.2587, 0.2925]], "relaxed_in": "r²SCAN", "starting_structure": "a calculated one from the Open Quantum Materials Database"}, "values": {"magnetic_order": "ferrimagnetic", "kind_of_order_is_decided_in_this_method": false, "net_moment_μB_per_formula_unit": 4.0, "magnetisation_T": 0.3, "site_moments_μB": {"Eu": 6.52, "Tc": -1.52, "O1": -0.06, "O3": -0.04}, "spin_polarisation_at_fermi_level_percent": 100, "whole_band_gap_of_the_insulating_spin_eV": 2.95, "list_of_orders": [{"order": "the ground state's order (spins opposed in none of the Tc–Tc pairs at 4.79 Å, none at 7.30 Å and all of the Eu–Tc pairs at 3.65 Å)", "energy_meV_per_magnetic_atom": -23}, {"order": "spins opposed in all of the Tc–Tc pairs at 4.79 Å, none at 7.30 Å and all of the Eu–Tc pairs at 3.65 Å", "energy_meV_per_magnetic_atom": -22}, {"order": "spins opposed in half of the Tc–Tc pairs at 4.79 Å, none at 7.30 Å and all of the Eu–Tc pairs at 3.65 Å", "energy_meV_per_magnetic_atom": -17.9}, {"order": "parallel spins", "energy_meV_per_magnetic_atom": 0}]}, "ground_state": {"method": "r²SCAN", "program": "dft", "energy_above_hull_meV_per_atom": 0}, "notes_on_the_results": {"notes": ["By their coarse meshes of k-points, the list's energies can be several meV off.", "The magnetic order is undecided, since the lowest states are too close to rank with confidence. One of them has opposed spins and no net moment, and the values are for another. Spins are opposed in all of the Eu–Tc pairs at 3.63 Å and in none of the Eu–Eu pairs at 4.80 Å.", "This is the lowest state found from nine collinear starts. The list's distances and energies, per Eu or Tc atom, are from rougher runs with fewer k-points, on the structure relaxed from parallel spins. With the two compared states relaxed and with the full k-points, this state lies 25 meV per Eu or Tc atom below parallel spins. The list leaves out further states, from −12.4 up.", "It is a half-metal, with its gap in the minority spin. r²SCAN puts europium's filled 4f states too high, which often closes a gap, and then makes its magnetic order and spin polarisation unreliable. In that functional the crystal's electrons nearly fill whole bands, so the real one may well be a semiconductor."]}}